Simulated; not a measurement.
{"formula": "Ti15NbO32", "space_group": "P-4m2", "property": "Bader charges", "method": {"name": "r²SCAN+U (U = 1.4 eV on Ti), with Bader's analysis of the density", "program": "our DFT code", "known_error": "In our tests on over 100 crystals, our DFT code's and VASP's mean charges of an element differed by 0.01 e in the median, and by about 0.3 e at most, in perchlorates, where our DFT code's match a calculation with all the electrons."}, "notes": ["A Bader charge is not an oxidation state: in a salt it's usually smaller, and in an alloy it also counts how the atoms share the space.", "Our own script averages the atoms' charges, and gives any maximum of the density on a bond between two like atoms of a non-metal or metalloid to those atoms.", "Electrons between the atoms, as in an electride, count as an atom's unless the density has a maximum there."], "caution": "The crystal's structure or ground state is in some doubt; see the notes after the results.", "structure": {"cell": {"a": 7.601, "c": 9.61}, "sites": [["Ti", "1a", 0, 0, 0], ["Ti", "2g", 0, 0.5, 0.001], ["Ti", "4i", 0.2478, 0.2478, 0.5], ["Ti", "4j", 0.2494, 0, 0.7508], ["Ti", "4k", 0.2459, 0.5, 0.7429], ["Nb", "1b", 0.5, 0.5, 0], ["O", "2e", 0, 0, 0.207], ["O", "2f", 0.5, 0.5, 0.2097], ["O", "2g", 0, 0.5, 0.2062], ["O", "2g", 0, 0.5, 0.791], ["O", "4j", 0.2495, 0, 0.5426], ["O", "4j", 0.2504, 0, 0.9575], ["O", "4k", 0.249, 0.5, 0.9556], ["O", "4k", 0.2488, 0.5, 0.5418], ["O", "8l", 0.2496, 0.2499, 0.2933]], "relaxed_in": "r²SCAN+U (U = 1.4 eV on Ti)", "starting_structure": "a calculated one from the Materials Project"}, "values": {"mean_charges_e": {"Ti": 2.4, "Nb": 2.88, "O": -1.21}, "mean_basin_volumes_Å3": {"Ti": 6.9, "Nb": 9.1, "O": 13.8}}, "ground_state": {"method": "r²SCAN+U", "program": "our DFT code", "energy_above_hull_meV_per_atom": 0, "magnetic_order": "none"}, "notes_on_the_results": {"notes": ["The remaining notes are on the crystal's structure and ground state.", "The ground state's Fermi level lies about 0.4 eV above a gap of about 2.7 eV, with 1 electron between them for every 48 atoms. A functional without exact exchange, or a high symmetry, can spread out a carrier that the real crystal traps.", "The crystal comes out as a metal with its U, which suits insulators: a U favours moments, and an order of charges or orbitals that would open a gap can be missed."]}, "run_times": {"this_property": ["Our DFT code, r²SCAN+U single point with Bader charges (48 atoms, 245 k-points): 86 s on 16 vCPUs (AMD EPYC)."]}}